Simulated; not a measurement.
{"formula": "Ge2SeS", "space_group": "R3m", "property": "spin–orbit splittings at the band edges", "method": {"name": "r²SCAN with spin–orbit coupling", "program": "dft", "known_error": "In our tests on 11 semiconductors with no atom heavier than tellurium, r²SCAN's split-off energies were typically 5% under the measured ones (in Carrier and Wei, arXiv:cond-mat/0403409), while its gaps are usually too narrow, and its spin splittings have had only one test against measurement (Sakano et al., arXiv:1205.3005)."}, "notes": ["The bands, and so the gap, were made self-consistent with spin–orbit coupling, with no atom moved.", "Coordinates of k are in the reciprocal axes of the conventional cell."], "caution": "Some of these results are doubtful; see the notes after them.", "structure": {"cell": {"a": 3.591, "c": 26.787}, "sites": [["Ge", "3a", 0, 0, 0], ["Ge", "3a", 0, 0, 0.164], ["Se", "3a", 0, 0, 0.5513], ["S", "3a", 0, 0, 0.3819]], "relaxed_in": "r²SCAN+rVV10", "starting_structure": "a calculated one from the Alexandria database"}, "values": {"r²SCAN_gap_without_the_coupling_eV": 0.42, "r²SCAN_gap_with_the_coupling_eV": 0.38, "valence_top_at": "near k = (0.03, 0.03, 0)", "conduction_bottom_at": "near k = (0.4, 0, 0.83)", "valence_spin_splitting_meV": 49, "valence_spin_splitting_coefficient_α_eV_Å": 0.33, "conduction_spin_splitting_meV": 25}, "measured": ["Measured on Ge2SeS (alloy, Pnma): band gap 1.38 eV (polarised absorption and photoreflectance).", "Measured on Ge2SeS (alloy, Pnma): band gap 1.28 eV (optical absorption)."], "ground_state": {"method": "r²SCAN+rVV10", "program": "dft", "energy_above_hull_meV_per_atom": 96, "magnetic_order": "none"}, "notes_on_the_results": {"notes": ["r²SCAN's gap with the coupling, 0.38 eV, is well under HSE06's with spin–orbit coupling, 0.65, which can make the spin splittings many times too large.", "Without the coupling, neither edge is a threefold level that lies clear of the other bands, so no split-off energy is given.", "Spins at the valence edge: the band's two branches lie 49 meV apart. The edge lies 0.102 Å⁻¹ from Γ, where time reversal makes them meet, and 34 meV higher than the band there. Near Γ they part by 2αk, with a linear coefficient α of 0.33 eV Å across [0 0 1] and next to nothing along it. The spins circle round the point at right angles to k, in Rashba's pattern. Their component along any one axis makes up at most 50% of their squared length, with each direction of k weighted by its splitting squared. By the same measure, Rashba's pattern makes up 100%.", "Spins at the conduction edge: the band's two branches lie 25 meV apart. The edge is a valley away from the k-points at which time reversal makes them meet, so it has no linear coefficient. Of such points the band comes nearest to the edge at the zone-boundary point k = (0.5, 0, 0.5), 130 meV higher, near which its branches part by 2αk, with α of 0.14 eV Å roughly across [3 1 1] and next to nothing along it.", "The remaining notes are on the crystal's structure and ground state.", "Another structure of this formula, one from the Materials Project in space group Pmc2_1, lies 65 meV per atom below the crystal.", "In r²SCAN+rVV10, a gap as narrow as this crystal's is often half the real one, or less."]}, "run_times": {"this_property": ["r²SCAN single point, 2 runs (4 atoms): 6 s (100 k-points) and 9 s (432 k-points) on 4 vCPUs (AMD EPYC).", "r²SCAN single point with band energies, 2 runs (4 atoms, 338 k-points): 9 s (bands at 26 k-points) and 13 s (bands at 145 k-points) on 4 vCPUs (AMD EPYC).", "r²SCAN+SOC single point with band energies (4 atoms, 169 k-points, with a search for the band edges over many further k-points): 9 s on 16 vCPUs (AMD EPYC).", "Together these used 4.9 vCPU-minutes."]}}